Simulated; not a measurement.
{"formula": "C8H24Ge4MnN2S10", "space_group": "I-4", "property": "band gap and magnetic moments under pressure", "method": {"name": "r²SCAN+rVV10, from cells of slightly less and more volume with the shape and atoms relaxed, at 0 K", "program": "dft", "known_error": "In our tests of r²SCAN on nine mostly stiff crystals without moments, the gap's dE/d ln V was on average 1.0 eV from the measured one and its dE/dP 7 meV per GPa, though a soft crystal's error per GPa can be many times that, and those tests say nothing of a magnet's slopes."}, "notes": ["The remaining notes are on the crystal's structure and ground state.", "Without a U, the gap in r²SCAN+rVV10 of a compound with moments on an open d shell can be several times too narrow.", "r²SCAN+rVV10 can choose the wrong magnetic order, or give one to a crystal that really has none."], "structure": {"cell": {"a": 9.403, "c": 14.201}, "sites": [["N", "2a", 0, 0, 0], ["N", "2c", 0, 0.5, 0.25], ["H", "8g", 0.0386, 0.1485, 0.1053], ["H", "8g", 0.0812, 0.1392, 0.8967], ["H", "8g", 0.0577, 0.3578, 0.1444], ["H", "8g", 0.0561, 0.7148, 0.2342], ["H", "8g", 0.0974, 0.3723, 0.3532], ["H", "8g", 0.0834, 0.7934, 0.016], ["Mn", "2b", 0, 0, 0.5], ["Ge", "8g", 0.0734, 0.3233, 0.6606], ["C", "8g", 0.0345, 0.6237, 0.189], ["C", "8g", 0.0503, 0.8814, 0.0608], ["S", "4f", 0, 0.5, 0.5659], ["S", "8g", 0.1076, 0.7562, 0.7477], ["S", "8g", 0.1679, 0.1555, 0.5778]], "relaxed_in": "r²SCAN+rVV10", "starting_structure": "a calculated one from the Materials Project"}, "values": {"gap_slope_with_pressure_meV_per_GPa": -71.9, "gap_slope_with_log_volume_eV": 1.3, "least_direct_gap_slope_with_log_volume_eV": 1.34, "log_moment_slope_with_log_volume": 0.02, "hydrostatic_bulk_modulus_GPa": 18.1}, "ground_state": {"method": "r²SCAN+rVV10", "program": "dft", "energy_above_hull_meV_per_atom": 52, "band_gap_eV": 2.25, "magnetic_order": "antiferromagnetic"}, "notes_on_the_results": {"notes": ["With 2% less and more volume (steps of 0.02 in ln V), and the shape and atoms relaxed, in the same magnetic order, the pressure changes by +0.38 and −0.34 GPa, which is a bulk modulus of 18.1 GPa. Each 1% of volume changes a by 0.33% and c by 0.35%.", "The r²SCAN+rVV10 gap changes by −27 meV when squeezed and by +25 meV when stretched, so dE/d ln V is 1.30 eV and dE/dP is −71.9 meV per GPa.", "The least direct gap changes by −28 meV when squeezed and by +26 meV when stretched, so its dE/d ln V is 1.34 eV and its dE/dP is −74.1 meV per GPa.", "The integral of the spin density's size, which is 0.10 μB per atom, changes by −0.04% when squeezed and by +0.04% when stretched, so d ln m/d ln V is 0.02.", "The remaining notes are on the crystal's structure and ground state.", "The spins lie 9.4 Å or more apart and hardly couple, so they would be paramagnetic at all but the lowest temperatures."]}, "run_times": {"this_property": ["r²SCAN+rVV10 relaxation in a fixed cell, 5 runs (98 atoms, 36 k-points, spin-polarised): from 58 s (1 step) to 2.7 min (6 steps) on 16 vCPUs (AMD EPYC), summing to 8.3 min.", "r²SCAN+rVV10 single point with band energies, 3 runs (98 atoms, 36 k-points, bands at 23 k-points, spin-polarised): 93 s to 2.3 min each on 16 vCPUs (AMD EPYC), summing to 5.7 min.", "Together these used 3.7 vCPU-hours."]}}